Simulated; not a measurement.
{"formula": "Nb2CrB2", "space_group": "P4/mbm", "property": "electric field gradients and quadrupole couplings", "method": {"name": "r²SCAN", "program": "dft", "known_error": "In our tests on 74 crystals, none a known magnet or with a U, 83 quadrupole couplings lay typically 10% from the measured ones, but small ones can be far off, and in four salts with nearly degenerate d orbitals Fe's Mössbauer splittings were mostly 1.6 to 3 times too large."}, "notes": ["The gradients are for atoms at rest. Vzz is the tensor's principal value of largest size. A coupling is the size of eQVzz/h, for the isotope's tabulated quadrupole moment Q (Stone, IAEA, INDC(NDS)-0833, 2021).", "The gradients are those of the magnetic state, whose order, uneven filling of the orbitals or slight distortion can give a site a gradient or an asymmetry that the structure's symmetry forbids. Where it makes a site's atoms differ, the largest is given. An NQR line leaves out the hyperfine field of that order, which would split it.", "The remaining notes are on the crystal's structure and ground state.", "r²SCAN puts the magnetic metals Cr, Fe and Co too low in energy beside many of their compounds, so one that has been made can seem unstable, most of all where that element is among its competing phases."], "caution": "Some of these results are doubtful; see the notes after them.", "values": {"sites": {"Nb": {"Vzz_1e21_V_per_m2": 2.11, "asymmetry": 0.72, "isotope": "93Nb", "quadrupole_coupling_size_MHz": 16.4, "highest_NQR_line_MHz": 2.61}, "Cr": {"Vzz_1e21_V_per_m2": 1.09, "asymmetry": 0.0, "isotope": "53Cr", "quadrupole_coupling_size_MHz": 3.95, "highest_NQR_line_MHz": 1.97}, "B": {"Vzz_1e21_V_per_m2": 0.04, "asymmetry": 0.58, "Vzz_axis": "at right angles to c (towards a neighbouring B)", "isotope": "11B", "quadrupole_coupling_size_MHz": 0.041, "highest_NQR_line_MHz": 0.022}}}, "structure": {"cell": {"a": 5.936, "c": 3.24}, "sites": [["Nb", "4g", 0.181, 0.681, 0], ["Cr", "2b", 0, 0, 0.5], ["B", "4h", 0.39, 0.89, 0.5]], "relaxed_in": "r²SCAN", "starting_structure": "a calculated one from the Materials Project"}, "ground_state": {"method": "r²SCAN", "program": "dft", "energy_above_hull_meV_per_atom": 23, "magnetic_order": "ferromagnetic", "kind_of_order_is_decided_in_this_method": false}, "notes_on_the_results": {"notes": ["By Löwdin's projections, B's p orbital along the axis of Vzz holds 0.86 electrons, and the two across it 0.91 each on average. These counts move charge from anions to cations, so they compare only between sites with like neighbours, and to about 0.03 electron. In our tests an imbalance of under 0.2 electron followed the gradient poorly.", "At Nb and Cr, a coarser mesh of k-points may change the gradient by up to a quarter, or by 0.04 × 10²¹ V/m² where it is small.", "The remaining notes are on the crystal's structure and ground state.", "The magnetic order is undecided, since the lowest states are too close to rank with confidence. DFT often gives a metal weak moments that the real one lacks, so this one's may not be real."]}, "run_times": {"this_property": ["r²SCAN single point with electric field gradients, 2 runs (10 atoms, spin-polarised): 30 s (1,620 k-points) and 44 s (3,332 k-points) on 16 vCPUs (AMD EPYC).", "r²SCAN single point (10 atoms, 720 k-points, spin-polarised): 82 s on 4 vCPUs (Intel Xeon).", "Together these used 25 vCPU-minutes."]}}